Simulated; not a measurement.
{"formula": "BiAlS2", "space_group": "P3m1", "property": "electric field gradients and quadrupole couplings", "method": {"name": "r²SCAN+rVV10", "program": "dft", "known_error": "In our tests on 74 crystals, 83 quadrupole couplings of various elements lay typically 10% from the measured ones, and within 25% four times in five, though small ones can be far off."}, "notes": ["The gradients are for atoms at rest. Vzz is the tensor's principal value of largest size. A coupling is the size of eQVzz/h, for the isotope's tabulated quadrupole moment Q (Stone, IAEA, INDC(NDS)-0833, 2021, and for Bi arXiv:2503.19488). A site's number counts its element's sites in the structure's order. The gradients are calculated with harder PAW data than usual, which can change the gradients at elements other than Bi by about a tenth.", "Spin–orbit coupling is left out, which can move the gradients at and beside Bi. In our tests it moved some heavy elements' by next to nothing, and Bi's in Bi₂Se₃ by over half."], "caution": "Some of these results are doubtful; see the notes after them.", "structure": {"cell": {"a": 3.493, "c": 8.048}, "sites": [["Bi", "1a", 0, 0, 0], ["Al", "1b", "1/3", "2/3", 0.4935], ["S", "1a", 0, 0, 0.3239], ["S", "1c", "2/3", "1/3", 0.6497]], "relaxed_in": "r²SCAN+rVV10", "starting_structure": "a calculated one from the Alexandria database"}, "values": {"sites": {"Bi": {"Vzz_1e21_V_per_m2": 70.3, "asymmetry": 0.0, "Vzz_axis": "along c (towards a neighbouring S)", "isotope": "209Bi", "quadrupole_coupling_size_MHz": 717, "highest_NQR_line_MHz": 120}, "Al": {"Vzz_1e21_V_per_m2": 0.23, "asymmetry": 0.0, "isotope": "27Al", "quadrupole_coupling_size_MHz": 0.825, "highest_NQR_line_MHz": 0.248}, "S1": {"Vzz_1e21_V_per_m2": 8.26, "asymmetry": 0.0, "isotope": "33S", "quadrupole_coupling_size_MHz": 13.9, "highest_NQR_line_MHz": 6.93}, "S2": {"Vzz_1e21_V_per_m2": -1.08, "asymmetry": 0.0, "isotope": "33S", "quadrupole_coupling_size_MHz": 1.82, "highest_NQR_line_MHz": 0.908}}}, "ground_state": {"method": "r²SCAN+rVV10", "program": "dft", "energy_above_hull_meV_per_atom": 34, "magnetic_order": "none"}, "notes_on_the_results": {"notes": ["By Löwdin's projections, Bi's p orbital along the axis of Vzz holds 0.68 electrons, and the two across it 1.02 each on average. These counts move charge from anions to cations, so they compare only between sites with like neighbours, and to about 0.03 electron. In our tests such counts followed large changes of a gradient, but not always those of about 10%.", "At Al, S1 and S2, a coarser mesh of k-points may change the gradient by up to a quarter, or by 0.04 × 10²¹ V/m² where it is small.", "The remaining notes are on the crystal's structure and ground state.", "Another structure of this formula, one from Alexandria in space group R-3m, lies 29 meV per atom below the crystal."]}, "run_times": {"this_property": ["r²SCAN+rVV10 single point with electric field gradients, 2 runs (4 atoms, 800 eV cutoff): 19 s (4,608 k-points) and 37 s (11,979 k-points) on 16 vCPUs (AMD EPYC).", "r²SCAN+rVV10 single point (4 atoms, 3,087 k-points): 21 s on 4 vCPUs (AMD EPYC).", "Together these used 16 vCPU-minutes."]}}